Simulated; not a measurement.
{"formula": "Ca4Ti3O10", "space_group": "Pbca", "property": "shifts of the vibrations at Γ with pressure", "method": {"name": "harmonic modes at Γ, from force constants by perturbation theory in r²SCAN, in cells with 2% less and more volume, with the shape and atoms relaxed", "program": "The DFT code, with our own scripts for the modes and their slopes", "known_error": "In our tests on 14 insulators without moments, half of 62 measured slopes, all under 10 cm⁻¹ per GPa, were met within 0.4, and nine in ten within 1.1."}, "notes": ["A Grüneisen parameter is −d ln ν/d ln V, and a slope is that times the frequency over the bulk modulus, both at zero pressure and 0 K.", "Under 50 cm⁻¹ neither a Grüneisen parameter nor a slope counts as a value, since a small error in the forces can change them much.", "In our tests, two codes' Grüneisen parameters differed by up to 0.15 for lines above 170 cm⁻¹, and mostly by up to 0.4 for those from 90 to 150, and none under 90 was compared. For a line near 90 cm⁻¹ that pressure softens fast, they were −5.9 and −4.4.", "Polar modes are taken at their transverse frequencies.", "The remaining notes are on the crystal's structure and ground state.", "The gap in r²SCAN is typically 20 to 30% too narrow, by our tests."], "values": {"highest_mode_slope_cm-1_per_GPa": 6.1, "highest_mode_gruneisen_parameter": 1.25, "least_gruneisen_parameter_of_modes_from_50_cm-1": null, "modes": [{"frequency_cm-1": 44, "symmetry": "Au", "allowed_in": "neither Raman nor infrared", "gruneisen_parameter": null, "slope_cm-1_per_GPa": null, "kinetic_energy_and_motion": "Ti 74%, Ca 23%"}, {"frequency_cm-1": 47, "symmetry": "B1u", "allowed_in": "infrared", "gruneisen_parameter": null, "slope_cm-1_per_GPa": null, "kinetic_energy_and_motion": "Ti 58%, Ca 31%"}, {"frequency_cm-1": 53, "symmetry": "B3u", "allowed_in": "infrared", "gruneisen_parameter": 70.3, "slope_cm-1_per_GPa": 22.4, "kinetic_energy_and_motion": "Ti 73%, O 18%; stretches Ti–O"}, {"frequency_cm-1": 62, "symmetry": "B1g", "allowed_in": "Raman", "gruneisen_parameter": 1.2, "slope_cm-1_per_GPa": 0.4, "kinetic_energy_and_motion": "Ca 38%, Ti 38%, O 24%"}, {"frequency_cm-1": 63, "symmetry": "B2u", "allowed_in": "infrared", "gruneisen_parameter": 43.7, "slope_cm-1_per_GPa": 16.7, "kinetic_energy_and_motion": "Ti 69%, O 16%; stretches Ti–O"}, {"frequency_cm-1": 65, "symmetry": "Ag", "allowed_in": "Raman", "gruneisen_parameter": 0.6, "slope_cm-1_per_GPa": 0.2, "kinetic_energy_and_motion": "Ca 43%, Ti 36%, O 21%"}, {"frequency_cm-1": 69, "symmetry": "Au", "allowed_in": "neither Raman nor infrared", "gruneisen_parameter": 25.8, "slope_cm-1_per_GPa": 10.7, "kinetic_energy_and_motion": "O 57%, Ti 28%; stretches Ti–O"}, {"frequency_cm-1": 75, "symmetry": "B1u", "allowed_in": "infrared", "gruneisen_parameter": 27.0, "slope_cm-1_per_GPa": 12.3, "kinetic_energy_and_motion": "O 45%, Ti 43%; stretches Ti–O"}, {"frequency_cm-1": 94, "symmetry": "B2g", "allowed_in": "Raman", "gruneisen_parameter": null, "slope_cm-1_per_GPa": null, "kinetic_energy_and_motion": "Ti 58%, Ca 29%"}, {"frequency_cm-1": 94, "symmetry": "B3g", "allowed_in": "Raman", "gruneisen_parameter": null, "slope_cm-1_per_GPa": null, "kinetic_energy_and_motion": "Ti 49%, Ca 36%"}, {"frequency_cm-1": 94, "symmetry": "B2u", "allowed_in": "infrared", "gruneisen_parameter": 1.7, "slope_cm-1_per_GPa": 1.0, "kinetic_energy_and_motion": "O 39%, Ti 34%, Ca 28%"}, {"frequency_cm-1": 111, "symmetry": "B3g", "allowed_in": "Raman", "gruneisen_parameter": 1.3, "slope_cm-1_per_GPa": 0.9, "kinetic_energy_and_motion": "Ca 39%, O 38%, Ti 24%"}, {"frequency_cm-1": 112, "symmetry": "B3u", "allowed_in": "infrared", "gruneisen_parameter": null, "slope_cm-1_per_GPa": null, "kinetic_energy_and_motion": "Ti 35%, O 34%, Ca 31%"}, {"frequency_cm-1": 113, "symmetry": "Au", "allowed_in": "neither Raman nor infrared", "gruneisen_parameter": null, "slope_cm-1_per_GPa": null, "kinetic_energy_and_motion": "Ti 54%, Ca 32%"}, {"frequency_cm-1": 116, "symmetry": "B2u", "allowed_in": "infrared", "gruneisen_parameter": null, "slope_cm-1_per_GPa": null, "kinetic_energy_and_motion": "Ca 41%, O 37%, Ti 21%"}, {"frequency_cm-1": 126, "symmetry": "B1u", "allowed_in": "infrared", "gruneisen_parameter": null, "slope_cm-1_per_GPa": null, "kinetic_energy_and_motion": "Ti 35%, O 34%, Ca 31%"}, {"frequency_cm-1": 133, "symmetry": "Ag", "allowed_in": "Raman", "gruneisen_parameter": null, "slope_cm-1_per_GPa": null, "kinetic_energy_and_motion": "O 46%, Ca 40%"}, {"frequency_cm-1": 133, "symmetry": "B2g", "allowed_in": "Raman", "gruneisen_parameter": null, "slope_cm-1_per_GPa": null, "kinetic_energy_and_motion": "Ca 54%, O 35%"}, {"frequency_cm-1": 141, "symmetry": "Au", "allowed_in": "neither Raman nor infrared", "gruneisen_parameter": 1.8, "slope_cm-1_per_GPa": 1.6, "kinetic_energy_and_motion": "Ca 60%, O 34%"}, {"frequency_cm-1": 142, "symmetry": "B1g", "allowed_in": "Raman", "gruneisen_parameter": null, "slope_cm-1_per_GPa": null, "kinetic_energy_and_motion": "O 43%, Ti 31%, Ca 26%; stretches Ti–O"}, {"frequency_cm-1": 145, "symmetry": "B3u", "allowed_in": "infrared", "gruneisen_parameter": null, "slope_cm-1_per_GPa": null, "kinetic_energy_and_motion": "Ti 36%, Ca 34%, O 31%"}, {"frequency_cm-1": 145, "symmetry": "B3g", "allowed_in": "Raman", "gruneisen_parameter": 2.1, "slope_cm-1_per_GPa": 1.8, "kinetic_energy_and_motion": "O 55%, Ca 38%"}, {"frequency_cm-1": 145, "symmetry": "B2u", "allowed_in": "infrared", "gruneisen_parameter": null, "slope_cm-1_per_GPa": null, "kinetic_energy_and_motion": "O 50%, Ca 41%"}, {"frequency_cm-1": 148, "symmetry": "Ag", "allowed_in": "Raman", "gruneisen_parameter": 1.3, "slope_cm-1_per_GPa": 1.2, "kinetic_energy_and_motion": "Ca 66%, O 33%"}, {"frequency_cm-1": 157, "symmetry": "Ag", "allowed_in": "Raman", "gruneisen_parameter": 1.5, "slope_cm-1_per_GPa": 1.4, "kinetic_energy_and_motion": "O 59%, Ca 38%"}, {"frequency_cm-1": 158, "symmetry": "B1u", "allowed_in": "infrared", "gruneisen_parameter": 3.5, "slope_cm-1_per_GPa": 3.4, "kinetic_energy_and_motion": "Ca 60%, O 27%"}, {"frequency_cm-1": 158, "symmetry": "B2u", "allowed_in": "infrared", "gruneisen_parameter": 3.1, "slope_cm-1_per_GPa": 3.0, "kinetic_energy_and_motion": "Ca 61%, O 24%, Ti 16%"}, {"frequency_cm-1": 158, "symmetry": "B3g", "allowed_in": "Raman", "gruneisen_parameter": 1.9, "slope_cm-1_per_GPa": 1.8, "kinetic_energy_and_motion": "Ca 85%"}, {"frequency_cm-1": 159, "symmetry": "B3u", "allowed_in": "infrared", "gruneisen_parameter": 2.8, "slope_cm-1_per_GPa": 2.7, "kinetic_energy_and_motion": "Ca 68%, Ti 19%"}, {"frequency_cm-1": 160, "symmetry": "Au", "allowed_in": "neither Raman nor infrared", "gruneisen_parameter": 2.7, "slope_cm-1_per_GPa": 2.6, "kinetic_energy_and_motion": "Ca 69%, Ti 21%"}, {"frequency_cm-1": 164, "symmetry": "B1u", "allowed_in": "infrared", "gruneisen_parameter": null, "slope_cm-1_per_GPa": null, "kinetic_energy_and_motion": "O 58%, Ca 27%, Ti 15%"}, {"frequency_cm-1": 168, "symmetry": "Au", "allowed_in": "neither Raman nor infrared", "gruneisen_parameter": null, "slope_cm-1_per_GPa": null, "kinetic_energy_and_motion": "Ti 63%, O 21%, Ca 16%; stretches Ti–O"}, {"frequency_cm-1": 169, "symmetry": "B3u", "allowed_in": "infrared", "gruneisen_parameter": 2.1, "slope_cm-1_per_GPa": 2.1, "kinetic_energy_and_motion": "Ca 63%, Ti 32%"}, {"frequency_cm-1": 170, "symmetry": "B1g", "allowed_in": "Raman", "gruneisen_parameter": 2.14, "slope_cm-1_per_GPa": 2.2, "kinetic_energy_and_motion": "Ca 92%"}, {"frequency_cm-1": 170, "symmetry": "B3g", "allowed_in": "Raman", "gruneisen_parameter": null, "slope_cm-1_per_GPa": null, "kinetic_energy_and_motion": "O 85%"}, {"frequency_cm-1": 171, "symmetry": "B2g", "allowed_in": "Raman", "gruneisen_parameter": 1.2, "slope_cm-1_per_GPa": 1.2, "kinetic_energy_and_motion": "O 85%"}, {"frequency_cm-1": 172, "symmetry": "Ag", "allowed_in": "Raman", "gruneisen_parameter": 1.92, "slope_cm-1_per_GPa": 2.0, "kinetic_energy_and_motion": "O 76%"}, {"frequency_cm-1": 174, "symmetry": "B2u", "allowed_in": "infrared", "gruneisen_parameter": null, "slope_cm-1_per_GPa": null, "kinetic_energy_and_motion": "Ca 41%, Ti 40%, O 19%"}, {"frequency_cm-1": 174, "symmetry": "B2g", "allowed_in": "Raman", "gruneisen_parameter": null, "slope_cm-1_per_GPa": null, "kinetic_energy_and_motion": "Ca 69%, Ti 17%"}, {"frequency_cm-1": 175, "symmetry": "B1g", "allowed_in": "Raman", "gruneisen_parameter": null, "slope_cm-1_per_GPa": null, "kinetic_energy_and_motion": "O 66%, Ca 17%, Ti 17%"}, {"frequency_cm-1": 177, "symmetry": "B3u", "allowed_in": "infrared", "gruneisen_parameter": 2.51, "slope_cm-1_per_GPa": 2.7, "kinetic_energy_and_motion": "Ca 53%, O 29%, Ti 18%"}, {"frequency_cm-1": 180, "symmetry": "Au", "allowed_in": "neither Raman nor infrared", "gruneisen_parameter": 2.0, "slope_cm-1_per_GPa": 2.2, "kinetic_energy_and_motion": "Ca 64%, O 30%"}, {"frequency_cm-1": 182, "symmetry": "Ag", "allowed_in": "Raman", "gruneisen_parameter": null, "slope_cm-1_per_GPa": null, "kinetic_energy_and_motion": "O 36%, Ca 35%, Ti 28%"}, {"frequency_cm-1": 183, "symmetry": "B1u", "allowed_in": "infrared", "gruneisen_parameter": 0.73, "slope_cm-1_per_GPa": 0.8, "kinetic_energy_and_motion": "O 55%, Ca 32%"}, {"frequency_cm-1": 183, "symmetry": "B1g", "allowed_in": "Raman", "gruneisen_parameter": 1.76, "slope_cm-1_per_GPa": 2.0, "kinetic_energy_and_motion": "Ca 55%, O 31%"}, {"frequency_cm-1": 185, "symmetry": "B2u", "allowed_in": "infrared", "gruneisen_parameter": 1.22, "slope_cm-1_per_GPa": 1.4, "kinetic_energy_and_motion": "O 83%"}, {"frequency_cm-1": 185, "symmetry": "B2g", "allowed_in": "Raman", "gruneisen_parameter": null, "slope_cm-1_per_GPa": null, "kinetic_energy_and_motion": "Ca 55%, O 23%, Ti 22%"}, {"frequency_cm-1": 190, "symmetry": "B1g", "allowed_in": "Raman", "gruneisen_parameter": 1.95, "slope_cm-1_per_GPa": 2.2, "kinetic_energy_and_motion": "Ca 86%"}, {"frequency_cm-1": 190, "symmetry": "B3g", "allowed_in": "Raman", "gruneisen_parameter": null, "slope_cm-1_per_GPa": null, "kinetic_energy_and_motion": "O 82%"}, {"frequency_cm-1": 191, "symmetry": "B2g", "allowed_in": "Raman", "gruneisen_parameter": 2.01, "slope_cm-1_per_GPa": 2.3, "kinetic_energy_and_motion": "Ca 85%"}, {"frequency_cm-1": 193, "symmetry": "B1u", "allowed_in": "infrared", "gruneisen_parameter": 1.53, "slope_cm-1_per_GPa": 1.8, "kinetic_energy_and_motion": "Ca 48%, O 38%"}, {"frequency_cm-1": 194, "symmetry": "Au", "allowed_in": "neither Raman nor infrared", "gruneisen_parameter": 1.07, "slope_cm-1_per_GPa": 1.3, "kinetic_energy_and_motion": "O 63%, Ca 30%"}, {"frequency_cm-1": 196, "symmetry": "B3u", "allowed_in": "infrared", "gruneisen_parameter": 1.14, "slope_cm-1_per_GPa": 1.4, "kinetic_energy_and_motion": "Ca 39%, O 33%, Ti 28%"}, {"frequency_cm-1": 198, "symmetry": "Ag", "allowed_in": "Raman", "gruneisen_parameter": null, "slope_cm-1_per_GPa": null, "kinetic_energy_and_motion": "Ca 49%, Ti 35%, O 16%"}, {"frequency_cm-1": 203, "symmetry": "Au", "allowed_in": "neither Raman nor infrared", "gruneisen_parameter": 1.94, "slope_cm-1_per_GPa": 2.4, "kinetic_energy_and_motion": "Ca 61%, Ti 22%, O 17%"}, {"frequency_cm-1": 208, "symmetry": "B1u", "allowed_in": "infrared", "gruneisen_parameter": 2.04, "slope_cm-1_per_GPa": 2.6, "kinetic_energy_and_motion": "Ca 55%, O 31%"}, {"frequency_cm-1": 209, "symmetry": "B3u", "allowed_in": "infrared", "gruneisen_parameter": 1.3, "slope_cm-1_per_GPa": 1.6, "kinetic_energy_and_motion": "O 46%, Ca 42%"}, {"frequency_cm-1": 211, "symmetry": "B3g", "allowed_in": "Raman", "gruneisen_parameter": null, "slope_cm-1_per_GPa": null, "kinetic_energy_and_motion": "Ca 62%, Ti 30%"}, {"frequency_cm-1": 213, "symmetry": "B2u", "allowed_in": "infrared", "gruneisen_parameter": 2.01, "slope_cm-1_per_GPa": 2.6, "kinetic_energy_and_motion": "Ca 61%, Ti 25%"}, {"frequency_cm-1": 215, "symmetry": "B2g", "allowed_in": "Raman", "gruneisen_parameter": 2.3, "slope_cm-1_per_GPa": 3.0, "kinetic_energy_and_motion": "Ca 91%"}, {"frequency_cm-1": 217, "symmetry": "B1u", "allowed_in": "infrared", "gruneisen_parameter": 1.81, "slope_cm-1_per_GPa": 2.4, "kinetic_energy_and_motion": "Ca 61%, Ti 29%"}, {"frequency_cm-1": 218, "symmetry": "B1g", "allowed_in": "Raman", "gruneisen_parameter": 1.96, "slope_cm-1_per_GPa": 2.6, "kinetic_energy_and_motion": "Ca 80%"}, {"frequency_cm-1": 219, "symmetry": "B3u", "allowed_in": "infrared", "gruneisen_parameter": 1.42, "slope_cm-1_per_GPa": 1.9, "kinetic_energy_and_motion": "Ca 50%, O 38%"}, {"frequency_cm-1": 219, "symmetry": "Au", "allowed_in": "neither Raman nor infrared", "gruneisen_parameter": 1.38, "slope_cm-1_per_GPa": 1.8, "kinetic_energy_and_motion": "Ca 47%, O 41%"}, {"frequency_cm-1": 223, "symmetry": "B2g", "allowed_in": "Raman", "gruneisen_parameter": 1.38, "slope_cm-1_per_GPa": 1.9, "kinetic_energy_and_motion": "Ca 53%, O 37%"}, {"frequency_cm-1": 225, "symmetry": "B3g", "allowed_in": "Raman", "gruneisen_parameter": 1.51, "slope_cm-1_per_GPa": 2.1, "kinetic_energy_and_motion": "Ca 54%, O 43%"}, {"frequency_cm-1": 226, "symmetry": "B2u", "allowed_in": "infrared", "gruneisen_parameter": 1.71, "slope_cm-1_per_GPa": 2.4, "kinetic_energy_and_motion": "Ca 74%, O 17%"}, {"frequency_cm-1": 227, "symmetry": "Ag", "allowed_in": "Raman", "gruneisen_parameter": 1.59, "slope_cm-1_per_GPa": 2.2, "kinetic_energy_and_motion": "Ca 48%, O 44%"}, {"frequency_cm-1": 228, "symmetry": "B1u", "allowed_in": "infrared", "gruneisen_parameter": 2.0, "slope_cm-1_per_GPa": 2.8, "kinetic_energy_and_motion": "Ca 56%, O 32%"}, {"frequency_cm-1": 230, "symmetry": "B1g", "allowed_in": "Raman", "gruneisen_parameter": 1.56, "slope_cm-1_per_GPa": 2.2, "kinetic_energy_and_motion": "Ca 80%"}, {"frequency_cm-1": 237, "symmetry": "Ag", "allowed_in": "Raman", "gruneisen_parameter": 1.72, "slope_cm-1_per_GPa": 2.5, "kinetic_energy_and_motion": "Ca 59%, O 31%"}, {"frequency_cm-1": 237, "symmetry": "Au", "allowed_in": "neither Raman nor infrared", "gruneisen_parameter": 1.31, "slope_cm-1_per_GPa": 1.9, "kinetic_energy_and_motion": "Ca 50%, O 40%"}, {"frequency_cm-1": 239, "symmetry": "B2u", "allowed_in": "infrared", "gruneisen_parameter": 1.67, "slope_cm-1_per_GPa": 2.4, "kinetic_energy_and_motion": "O 47%, Ca 28%, Ti 25%"}, {"frequency_cm-1": 240, "symmetry": "B2g", "allowed_in": "Raman", "gruneisen_parameter": 1.38, "slope_cm-1_per_GPa": 2.0, "kinetic_energy_and_motion": "Ca 56%, O 38%"}, {"frequency_cm-1": 243, "symmetry": "B3g", "allowed_in": "Raman", "gruneisen_parameter": 1.95, "slope_cm-1_per_GPa": 2.9, "kinetic_energy_and_motion": "Ca 82%, O 17%"}, {"frequency_cm-1": 243, "symmetry": "B1g", "allowed_in": "Raman", "gruneisen_parameter": 1.69, "slope_cm-1_per_GPa": 2.5, "kinetic_energy_and_motion": "Ca 52%, O 47%"}, {"frequency_cm-1": 244, "symmetry": "Ag", "allowed_in": "Raman", "gruneisen_parameter": 1.57, "slope_cm-1_per_GPa": 2.3, "kinetic_energy_and_motion": "Ca 54%, O 32%"}, {"frequency_cm-1": 245, "symmetry": "B2g", "allowed_in": "Raman", "gruneisen_parameter": 1.45, "slope_cm-1_per_GPa": 2.1, "kinetic_energy_and_motion": "Ca 50%, O 46%"}, {"frequency_cm-1": 248, "symmetry": "B3g", "allowed_in": "Raman", "gruneisen_parameter": 1.11, "slope_cm-1_per_GPa": 1.7, "kinetic_energy_and_motion": "Ca 77%, O 15%"}, {"frequency_cm-1": 248, "symmetry": "B2u", "allowed_in": "infrared", "gruneisen_parameter": 1.61, "slope_cm-1_per_GPa": 2.4, "kinetic_energy_and_motion": "O 63%, Ca 20%, Ti 17%"}, {"frequency_cm-1": 251, "symmetry": "B3u", "allowed_in": "infrared", "gruneisen_parameter": 1.5, "slope_cm-1_per_GPa": 2.3, "kinetic_energy_and_motion": "Ca 58%, O 25%, Ti 17%"}, {"frequency_cm-1": 252, "symmetry": "Au", "allowed_in": "neither Raman nor infrared", "gruneisen_parameter": 1.78, "slope_cm-1_per_GPa": 2.7, "kinetic_energy_and_motion": "Ca 63%, Ti 22%"}, {"frequency_cm-1": 260, "symmetry": "B3u", "allowed_in": "infrared", "gruneisen_parameter": 1.62, "slope_cm-1_per_GPa": 2.6, "kinetic_energy_and_motion": "O 47%, Ca 42%"}, {"frequency_cm-1": 261, "symmetry": "B1u", "allowed_in": "infrared", "gruneisen_parameter": 1.99, "slope_cm-1_per_GPa": 3.1, "kinetic_energy_and_motion": "O 55%, Ca 27%, Ti 18%"}, {"frequency_cm-1": 262, "symmetry": "Ag", "allowed_in": "Raman", "gruneisen_parameter": 0.9, "slope_cm-1_per_GPa": 1.4, "kinetic_energy_and_motion": "O 60%, Ca 39%"}, {"frequency_cm-1": 267, "symmetry": "B1g", "allowed_in": "Raman", "gruneisen_parameter": 1.11, "slope_cm-1_per_GPa": 1.8, "kinetic_energy_and_motion": "O 71%, Ca 19%"}, {"frequency_cm-1": 269, "symmetry": "B1u", "allowed_in": "infrared", "gruneisen_parameter": 1.87, "slope_cm-1_per_GPa": 3.0, "kinetic_energy_and_motion": "O 59%, Ca 30%"}, {"frequency_cm-1": 270, "symmetry": "Au", "allowed_in": "neither Raman nor infrared", "gruneisen_parameter": 1.64, "slope_cm-1_per_GPa": 2.7, "kinetic_energy_and_motion": "O 74%, Ca 18%"}, {"frequency_cm-1": 274, "symmetry": "B2u", "allowed_in": "infrared", "gruneisen_parameter": 1.49, "slope_cm-1_per_GPa": 2.5, "kinetic_energy_and_motion": "O 59%, Ca 24%, Ti 17%"}, {"frequency_cm-1": 276, "symmetry": "Ag", "allowed_in": "Raman", "gruneisen_parameter": null, "slope_cm-1_per_GPa": null, "kinetic_energy_and_motion": "O 79%, Ca 17%"}, {"frequency_cm-1": 276, "symmetry": "B1u", "allowed_in": "infrared", "gruneisen_parameter": 1.27, "slope_cm-1_per_GPa": 2.1, "kinetic_energy_and_motion": "O 74%"}, {"frequency_cm-1": 277, "symmetry": "B2u", "allowed_in": "infrared", "gruneisen_parameter": null, "slope_cm-1_per_GPa": null, "kinetic_energy_and_motion": "O 74%, Ca 18%"}, {"frequency_cm-1": 277, "symmetry": "B3u", "allowed_in": "infrared", "gruneisen_parameter": 1.51, "slope_cm-1_per_GPa": 2.5, "kinetic_energy_and_motion": "O 73%, Ca 17%"}, {"frequency_cm-1": 278, "symmetry": "B3g", "allowed_in": "Raman", "gruneisen_parameter": 1.19, "slope_cm-1_per_GPa": 2.0, "kinetic_energy_and_motion": "O 92%"}, {"frequency_cm-1": 289, "symmetry": "B3g", "allowed_in": "Raman", "gruneisen_parameter": 1.46, "slope_cm-1_per_GPa": 2.6, "kinetic_energy_and_motion": "O 45%, Ca 41%"}, {"frequency_cm-1": 292, "symmetry": "B2u", "allowed_in": "infrared", "gruneisen_parameter": 1.42, "slope_cm-1_per_GPa": 2.5, "kinetic_energy_and_motion": "O 58%, Ca 39%"}, {"frequency_cm-1": 298, "symmetry": "Ag", "allowed_in": "Raman", "gruneisen_parameter": 1.41, "slope_cm-1_per_GPa": 2.5, "kinetic_energy_and_motion": "O 69%, Ca 24%"}, {"frequency_cm-1": 298, "symmetry": "B1u", "allowed_in": "infrared", "gruneisen_parameter": 0.79, "slope_cm-1_per_GPa": 1.4, "kinetic_energy_and_motion": "O 77%"}, {"frequency_cm-1": 303, "symmetry": "B3g", "allowed_in": "Raman", "gruneisen_parameter": 1.16, "slope_cm-1_per_GPa": 2.1, "kinetic_energy_and_motion": "O 78%"}, {"frequency_cm-1": 304, "symmetry": "Ag", "allowed_in": "Raman", "gruneisen_parameter": 2.36, "slope_cm-1_per_GPa": 4.3, "kinetic_energy_and_motion": "O 49%, Ca 48%"}, {"frequency_cm-1": 305, "symmetry": "B1g", "allowed_in": "Raman", "gruneisen_parameter": 0.99, "slope_cm-1_per_GPa": 1.8, "kinetic_energy_and_motion": "O 91%"}, {"frequency_cm-1": 307, "symmetry": "B3u", "allowed_in": "infrared", "gruneisen_parameter": 1.22, "slope_cm-1_per_GPa": 2.3, "kinetic_energy_and_motion": "O 87%"}, {"frequency_cm-1": 312, "symmetry": "B2u", "allowed_in": "infrared", "gruneisen_parameter": 1.79, "slope_cm-1_per_GPa": 3.4, "kinetic_energy_and_motion": "O 68%, Ca 21%"}, {"frequency_cm-1": 314, "symmetry": "Au", "allowed_in": "neither Raman nor infrared", "gruneisen_parameter": 1.41, "slope_cm-1_per_GPa": 2.7, "kinetic_energy_and_motion": "O 84%"}, {"frequency_cm-1": 315, "symmetry": "B2g", "allowed_in": "Raman", "gruneisen_parameter": 0.7, "slope_cm-1_per_GPa": 1.3, "kinetic_energy_and_motion": "Ti 47%, O 44%"}, {"frequency_cm-1": 316, "symmetry": "B3g", "allowed_in": "Raman", "gruneisen_parameter": 1.89, "slope_cm-1_per_GPa": 3.6, "kinetic_energy_and_motion": "O 74%"}, {"frequency_cm-1": 316, "symmetry": "B1u", "allowed_in": "infrared", "gruneisen_parameter": 1.35, "slope_cm-1_per_GPa": 2.6, "kinetic_energy_and_motion": "O 61%, Ti 24%, Ca 15%"}, {"frequency_cm-1": 318, "symmetry": "B3u", "allowed_in": "infrared", "gruneisen_parameter": 1.3, "slope_cm-1_per_GPa": 2.5, "kinetic_energy_and_motion": "O 84%"}, {"frequency_cm-1": 321, "symmetry": "Au", "allowed_in": "neither Raman nor infrared", "gruneisen_parameter": 0.94, "slope_cm-1_per_GPa": 1.8, "kinetic_energy_and_motion": "O 85%"}, {"frequency_cm-1": 323, "symmetry": "B1g", "allowed_in": "Raman", "gruneisen_parameter": 1.2, "slope_cm-1_per_GPa": 2.4, "kinetic_energy_and_motion": "Ti 72%, Ca 16%"}, {"frequency_cm-1": 325, "symmetry": "B2g", "allowed_in": "Raman", "gruneisen_parameter": 1.38, "slope_cm-1_per_GPa": 2.7, "kinetic_energy_and_motion": "O 77%, Ti 17%"}, {"frequency_cm-1": 328, "symmetry": "B1u", "allowed_in": "infrared", "gruneisen_parameter": 1.95, "slope_cm-1_per_GPa": 3.9, "kinetic_energy_and_motion": "O 72%, Ca 15%"}, {"frequency_cm-1": 329, "symmetry": "B3u", "allowed_in": "infrared", "gruneisen_parameter": 1.11, "slope_cm-1_per_GPa": 2.2, "kinetic_energy_and_motion": "O 87%"}, {"frequency_cm-1": 335, "symmetry": "Ag", "allowed_in": "Raman", "gruneisen_parameter": 1.53, "slope_cm-1_per_GPa": 3.1, "kinetic_energy_and_motion": "O 90%"}, {"frequency_cm-1": 337, "symmetry": "B2u", "allowed_in": "infrared", "gruneisen_parameter": 2.06, "slope_cm-1_per_GPa": 4.2, "kinetic_energy_and_motion": "O 65%, Ca 19%, Ti 15%"}, {"frequency_cm-1": 337, "symmetry": "B3g", "allowed_in": "Raman", "gruneisen_parameter": 1.52, "slope_cm-1_per_GPa": 3.1, "kinetic_energy_and_motion": "O 88%"}, {"frequency_cm-1": 338, "symmetry": "B1g", "allowed_in": "Raman", "gruneisen_parameter": 1.23, "slope_cm-1_per_GPa": 2.5, "kinetic_energy_and_motion": "O 87%"}, {"frequency_cm-1": 339, "symmetry": "Au", "allowed_in": "neither Raman nor infrared", "gruneisen_parameter": 1.22, "slope_cm-1_per_GPa": 2.5, "kinetic_energy_and_motion": "O 97%"}, {"frequency_cm-1": 344, "symmetry": "B1u", "allowed_in": "infrared", "gruneisen_parameter": 1.95, "slope_cm-1_per_GPa": 4.1, "kinetic_energy_and_motion": "O 57%, Ti 26%, Ca 17%"}, {"frequency_cm-1": 345, "symmetry": "B2g", "allowed_in": "Raman", "gruneisen_parameter": 1.28, "slope_cm-1_per_GPa": 2.7, "kinetic_energy_and_motion": "O 75%"}, {"frequency_cm-1": 356, "symmetry": "B1g", "allowed_in": "Raman", "gruneisen_parameter": 1.16, "slope_cm-1_per_GPa": 2.5, "kinetic_energy_and_motion": "O 95%"}, {"frequency_cm-1": 359, "symmetry": "B2g", "allowed_in": "Raman", "gruneisen_parameter": 1.16, "slope_cm-1_per_GPa": 2.5, "kinetic_energy_and_motion": "O 95%"}, {"frequency_cm-1": 369, "symmetry": "Au", "allowed_in": "neither Raman nor infrared", "gruneisen_parameter": 1.28, "slope_cm-1_per_GPa": 2.9, "kinetic_energy_and_motion": "O 92%"}, {"frequency_cm-1": 370, "symmetry": "B3u", "allowed_in": "infrared", "gruneisen_parameter": 1.46, "slope_cm-1_per_GPa": 3.3, "kinetic_energy_and_motion": "O 89%"}, {"frequency_cm-1": 383, "symmetry": "B2g", "allowed_in": "Raman", "gruneisen_parameter": 0.85, "slope_cm-1_per_GPa": 2.0, "kinetic_energy_and_motion": "O 89%"}, {"frequency_cm-1": 386, "symmetry": "Ag", "allowed_in": "Raman", "gruneisen_parameter": 1.42, "slope_cm-1_per_GPa": 3.3, "kinetic_energy_and_motion": "O 83%"}, {"frequency_cm-1": 387, "symmetry": "B1g", "allowed_in": "Raman", "gruneisen_parameter": 1.07, "slope_cm-1_per_GPa": 2.5, "kinetic_energy_and_motion": "O 81%, Ti 15%"}, {"frequency_cm-1": 389, "symmetry": "B3g", "allowed_in": "Raman", "gruneisen_parameter": 1.58, "slope_cm-1_per_GPa": 3.7, "kinetic_energy_and_motion": "O 75%, Ti 19%"}, {"frequency_cm-1": 400, "symmetry": "B3u", "allowed_in": "infrared", "gruneisen_parameter": 0.92, "slope_cm-1_per_GPa": 2.2, "kinetic_energy_and_motion": "Ti 79%, O 18%"}, {"frequency_cm-1": 401, "symmetry": "Au", "allowed_in": "neither Raman nor infrared", "gruneisen_parameter": 0.96, "slope_cm-1_per_GPa": 2.3, "kinetic_energy_and_motion": "Ti 79%, O 17%"}, {"frequency_cm-1": 411, "symmetry": "B2u", "allowed_in": "infrared", "gruneisen_parameter": 1.36, "slope_cm-1_per_GPa": 3.4, "kinetic_energy_and_motion": "Ti 53%, O 42%"}, {"frequency_cm-1": 415, "symmetry": "Au", "allowed_in": "neither Raman nor infrared", "gruneisen_parameter": 1.27, "slope_cm-1_per_GPa": 3.2, "kinetic_energy_and_motion": "O 61%, Ti 36%"}, {"frequency_cm-1": 416, "symmetry": "B3u", "allowed_in": "infrared", "gruneisen_parameter": 1.36, "slope_cm-1_per_GPa": 3.4, "kinetic_energy_and_motion": "O 50%, Ti 48%"}, {"frequency_cm-1": 421, "symmetry": "B1u", "allowed_in": "infrared", "gruneisen_parameter": 1.63, "slope_cm-1_per_GPa": 4.2, "kinetic_energy_and_motion": "Ti 58%, O 39%"}, {"frequency_cm-1": 434, "symmetry": "B2u", "allowed_in": "infrared", "gruneisen_parameter": 1.94, "slope_cm-1_per_GPa": 5.1, "kinetic_energy_and_motion": "O 59%, Ti 39%"}, {"frequency_cm-1": 436, "symmetry": "Ag", "allowed_in": "Raman", "gruneisen_parameter": 2.17, "slope_cm-1_per_GPa": 5.7, "kinetic_energy_and_motion": "O 57%, Ti 39%"}, {"frequency_cm-1": 442, "symmetry": "B2g", "allowed_in": "Raman", "gruneisen_parameter": 1.19, "slope_cm-1_per_GPa": 3.2, "kinetic_energy_and_motion": "O 70%, Ti 28%"}, {"frequency_cm-1": 443, "symmetry": "Au", "allowed_in": "neither Raman nor infrared", "gruneisen_parameter": 1.53, "slope_cm-1_per_GPa": 4.1, "kinetic_energy_and_motion": "Ti 56%, O 41%"}, {"frequency_cm-1": 446, "symmetry": "B3u", "allowed_in": "infrared", "gruneisen_parameter": 2.13, "slope_cm-1_per_GPa": 5.8, "kinetic_energy_and_motion": "O 90%; stretches Ti–O"}, {"frequency_cm-1": 449, "symmetry": "Au", "allowed_in": "neither Raman nor infrared", "gruneisen_parameter": 2.29, "slope_cm-1_per_GPa": 6.2, "kinetic_energy_and_motion": "O 96%; stretches Ti–O"}, {"frequency_cm-1": 450, "symmetry": "B1u", "allowed_in": "infrared", "gruneisen_parameter": 1.77, "slope_cm-1_per_GPa": 4.8, "kinetic_energy_and_motion": "O 70%, Ti 25%"}, {"frequency_cm-1": 451, "symmetry": "B3g", "allowed_in": "Raman", "gruneisen_parameter": 1.88, "slope_cm-1_per_GPa": 5.1, "kinetic_energy_and_motion": "O 71%, Ti 24%"}, {"frequency_cm-1": 452, "symmetry": "B1g", "allowed_in": "Raman", "gruneisen_parameter": 0.65, "slope_cm-1_per_GPa": 1.8, "kinetic_energy_and_motion": "O 91%"}, {"frequency_cm-1": 460, "symmetry": "B3u", "allowed_in": "infrared", "gruneisen_parameter": 1.01, "slope_cm-1_per_GPa": 2.8, "kinetic_energy_and_motion": "O 59%, Ti 38%"}, {"frequency_cm-1": 461, "symmetry": "B2g", "allowed_in": "Raman", "gruneisen_parameter": 1.5, "slope_cm-1_per_GPa": 4.2, "kinetic_energy_and_motion": "O 90%"}, {"frequency_cm-1": 465, "symmetry": "B1g", "allowed_in": "Raman", "gruneisen_parameter": 1.53, "slope_cm-1_per_GPa": 4.3, "kinetic_energy_and_motion": "O 96%"}, {"frequency_cm-1": 471, "symmetry": "Ag", "allowed_in": "Raman", "gruneisen_parameter": 1.35, "slope_cm-1_per_GPa": 3.8, "kinetic_energy_and_motion": "O 84%"}, {"frequency_cm-1": 471, "symmetry": "B1g", "allowed_in": "Raman", "gruneisen_parameter": 1.59, "slope_cm-1_per_GPa": 4.5, "kinetic_energy_and_motion": "O 55%, Ti 40%"}, {"frequency_cm-1": 471, "symmetry": "B2g", "allowed_in": "Raman", "gruneisen_parameter": 1.8, "slope_cm-1_per_GPa": 5.2, "kinetic_energy_and_motion": "O 75%, Ti 22%; stretches Ti–O"}, {"frequency_cm-1": 472, "symmetry": "B3g", "allowed_in": "Raman", "gruneisen_parameter": 1.44, "slope_cm-1_per_GPa": 4.1, "kinetic_energy_and_motion": "O 82%, Ti 15%"}, {"frequency_cm-1": 473, "symmetry": "Au", "allowed_in": "neither Raman nor infrared", "gruneisen_parameter": 1.37, "slope_cm-1_per_GPa": 3.9, "kinetic_energy_and_motion": "O 70%, Ti 27%"}, {"frequency_cm-1": 474, "symmetry": "B2u", "allowed_in": "infrared", "gruneisen_parameter": 1.46, "slope_cm-1_per_GPa": 4.2, "kinetic_energy_and_motion": "O 76%, Ti 21%"}, {"frequency_cm-1": 478, "symmetry": "B2g", "allowed_in": "Raman", "gruneisen_parameter": 1.3, "slope_cm-1_per_GPa": 3.8, "kinetic_energy_and_motion": "O 98%"}, {"frequency_cm-1": 480, "symmetry": "B1u", "allowed_in": "infrared", "gruneisen_parameter": 1.45, "slope_cm-1_per_GPa": 4.2, "kinetic_energy_and_motion": "O 57%, Ti 38%; stretches Ti–O"}, {"frequency_cm-1": 480, "symmetry": "B3u", "allowed_in": "infrared", "gruneisen_parameter": 1.34, "slope_cm-1_per_GPa": 3.9, "kinetic_energy_and_motion": "O 73%, Ti 23%"}, {"frequency_cm-1": 483, "symmetry": "B1g", "allowed_in": "Raman", "gruneisen_parameter": 1.51, "slope_cm-1_per_GPa": 4.4, "kinetic_energy_and_motion": "O 96%; stretches Ti–O"}, {"frequency_cm-1": 485, "symmetry": "B2u", "allowed_in": "infrared", "gruneisen_parameter": 1.05, "slope_cm-1_per_GPa": 3.1, "kinetic_energy_and_motion": "O 67%, Ti 30%"}, {"frequency_cm-1": 487, "symmetry": "B3u", "allowed_in": "infrared", "gruneisen_parameter": 1.33, "slope_cm-1_per_GPa": 3.9, "kinetic_energy_and_motion": "O 70%, Ti 26%"}, {"frequency_cm-1": 491, "symmetry": "Au", "allowed_in": "neither Raman nor infrared", "gruneisen_parameter": 0.83, "slope_cm-1_per_GPa": 2.5, "kinetic_energy_and_motion": "O 66%, Ti 30%"}, {"frequency_cm-1": 492, "symmetry": "Ag", "allowed_in": "Raman", "gruneisen_parameter": 1.35, "slope_cm-1_per_GPa": 4.0, "kinetic_energy_and_motion": "O 89%"}, {"frequency_cm-1": 493, "symmetry": "B1g", "allowed_in": "Raman", "gruneisen_parameter": 1.36, "slope_cm-1_per_GPa": 4.1, "kinetic_energy_and_motion": "O 99%"}, {"frequency_cm-1": 496, "symmetry": "B2g", "allowed_in": "Raman", "gruneisen_parameter": 1.06, "slope_cm-1_per_GPa": 3.2, "kinetic_energy_and_motion": "O 93%"}, {"frequency_cm-1": 499, "symmetry": "B2u", "allowed_in": "infrared", "gruneisen_parameter": 1.25, "slope_cm-1_per_GPa": 3.8, "kinetic_energy_and_motion": "O 88%; stretches Ti–O"}, {"frequency_cm-1": 499, "symmetry": "B1u", "allowed_in": "infrared", "gruneisen_parameter": 1.22, "slope_cm-1_per_GPa": 3.7, "kinetic_energy_and_motion": "O 86%; stretches Ti–O"}, {"frequency_cm-1": 499, "symmetry": "B3g", "allowed_in": "Raman", "gruneisen_parameter": 1.81, "slope_cm-1_per_GPa": 5.5, "kinetic_energy_and_motion": "O 91%; stretches Ti–O"}, {"frequency_cm-1": 503, "symmetry": "Ag", "allowed_in": "Raman", "gruneisen_parameter": 2.1, "slope_cm-1_per_GPa": 6.4, "kinetic_energy_and_motion": "O 96%; stretches Ti–O"}, {"frequency_cm-1": 507, "symmetry": "B3g", "allowed_in": "Raman", "gruneisen_parameter": 1.37, "slope_cm-1_per_GPa": 4.2, "kinetic_energy_and_motion": "O 84%"}, {"frequency_cm-1": 516, "symmetry": "Au", "allowed_in": "neither Raman nor infrared", "gruneisen_parameter": 1.69, "slope_cm-1_per_GPa": 5.3, "kinetic_energy_and_motion": "O 98%; stretches Ti–O"}, {"frequency_cm-1": 517, "symmetry": "B1u", "allowed_in": "infrared", "gruneisen_parameter": 1.41, "slope_cm-1_per_GPa": 4.4, "kinetic_energy_and_motion": "O 96%; stretches Ti–O"}, {"frequency_cm-1": 517, "symmetry": "B3u", "allowed_in": "infrared", "gruneisen_parameter": 1.53, "slope_cm-1_per_GPa": 4.8, "kinetic_energy_and_motion": "O 95%; stretches Ti–O"}, {"frequency_cm-1": 518, "symmetry": "B2u", "allowed_in": "infrared", "gruneisen_parameter": 1.25, "slope_cm-1_per_GPa": 3.9, "kinetic_energy_and_motion": "O 92%; stretches Ti–O"}, {"frequency_cm-1": 519, "symmetry": "B3g", "allowed_in": "Raman", "gruneisen_parameter": 1.21, "slope_cm-1_per_GPa": 3.8, "kinetic_energy_and_motion": "O 97%; stretches Ti–O"}, {"frequency_cm-1": 519, "symmetry": "Ag", "allowed_in": "Raman", "gruneisen_parameter": 1.22, "slope_cm-1_per_GPa": 3.8, "kinetic_energy_and_motion": "O 98%; stretches Ti–O"}, {"frequency_cm-1": 521, "symmetry": "B1u", "allowed_in": "infrared", "gruneisen_parameter": 1.2, "slope_cm-1_per_GPa": 3.8, "kinetic_energy_and_motion": "O 93%; stretches Ti–O"}, {"frequency_cm-1": 521, "symmetry": "Au", "allowed_in": "neither Raman nor infrared", "gruneisen_parameter": 1.1, "slope_cm-1_per_GPa": 3.5, "kinetic_energy_and_motion": "O 79%, Ti 19%; stretches Ti–O"}, {"frequency_cm-1": 521, "symmetry": "B2g", "allowed_in": "Raman", "gruneisen_parameter": 1.25, "slope_cm-1_per_GPa": 3.9, "kinetic_energy_and_motion": "O 85%; stretches Ti–O"}, {"frequency_cm-1": 523, "symmetry": "B1g", "allowed_in": "Raman", "gruneisen_parameter": 1.09, "slope_cm-1_per_GPa": 3.5, "kinetic_energy_and_motion": "O 80%, Ti 17%; stretches Ti–O"}, {"frequency_cm-1": 524, "symmetry": "B3u", "allowed_in": "infrared", "gruneisen_parameter": 1.06, "slope_cm-1_per_GPa": 3.4, "kinetic_energy_and_motion": "O 76%, Ti 21%; stretches Ti–O"}, {"frequency_cm-1": 535, "symmetry": "B2u", "allowed_in": "infrared", "gruneisen_parameter": 0.77, "slope_cm-1_per_GPa": 2.5, "kinetic_energy_and_motion": "O 74%, Ti 25%"}, {"frequency_cm-1": 536, "symmetry": "B2g", "allowed_in": "Raman", "gruneisen_parameter": 1.52, "slope_cm-1_per_GPa": 4.9, "kinetic_energy_and_motion": "O 98%; stretches Ti–O"}, {"frequency_cm-1": 539, "symmetry": "B1g", "allowed_in": "Raman", "gruneisen_parameter": 1.51, "slope_cm-1_per_GPa": 4.9, "kinetic_energy_and_motion": "O 99%; stretches Ti–O"}, {"frequency_cm-1": 540, "symmetry": "B1u", "allowed_in": "infrared", "gruneisen_parameter": 0.78, "slope_cm-1_per_GPa": 2.6, "kinetic_energy_and_motion": "O 69%, Ti 30%"}, {"frequency_cm-1": 543, "symmetry": "Au", "allowed_in": "neither Raman nor infrared", "gruneisen_parameter": 1.47, "slope_cm-1_per_GPa": 4.8, "kinetic_energy_and_motion": "O 97%; stretches Ti–O"}, {"frequency_cm-1": 544, "symmetry": "B3u", "allowed_in": "infrared", "gruneisen_parameter": 1.47, "slope_cm-1_per_GPa": 4.9, "kinetic_energy_and_motion": "O 98%; stretches Ti–O"}, {"frequency_cm-1": 549, "symmetry": "Ag", "allowed_in": "Raman", "gruneisen_parameter": null, "slope_cm-1_per_GPa": null, "kinetic_energy_and_motion": "O 83%, Ti 16%; stretches Ti–O"}, {"frequency_cm-1": 550, "symmetry": "B2u", "allowed_in": "infrared", "gruneisen_parameter": null, "slope_cm-1_per_GPa": null, "kinetic_energy_and_motion": "O 81%, Ti 18%; stretches Ti–O"}, {"frequency_cm-1": 553, "symmetry": "B3g", "allowed_in": "Raman", "gruneisen_parameter": null, "slope_cm-1_per_GPa": null, "kinetic_energy_and_motion": "O 81%, Ti 17%; stretches Ti–O"}, {"frequency_cm-1": 554, "symmetry": "B1u", "allowed_in": "infrared", "gruneisen_parameter": null, "slope_cm-1_per_GPa": null, "kinetic_energy_and_motion": "O 78%, Ti 21%; stretches Ti–O"}, {"frequency_cm-1": 659, "symmetry": "Ag", "allowed_in": "Raman", "gruneisen_parameter": 0.88, "slope_cm-1_per_GPa": 3.5, "kinetic_energy_and_motion": "O 81%, Ti 17%; stretches Ti–O"}, {"frequency_cm-1": 663, "symmetry": "B2u", "allowed_in": "infrared", "gruneisen_parameter": 0.86, "slope_cm-1_per_GPa": 3.5, "kinetic_energy_and_motion": "O 75%, Ti 23%; stretches Ti–O"}, {"frequency_cm-1": 717, "symmetry": "B3g", "allowed_in": "Raman", "gruneisen_parameter": 1.19, "slope_cm-1_per_GPa": 5.2, "kinetic_energy_and_motion": "O 87%; stretches Ti–O"}, {"frequency_cm-1": 735, "symmetry": "B1u", "allowed_in": "infrared", "gruneisen_parameter": 1.19, "slope_cm-1_per_GPa": 5.3, "kinetic_energy_and_motion": "O 83%; stretches Ti–O"}, {"frequency_cm-1": 751, "symmetry": "Ag", "allowed_in": "Raman", "gruneisen_parameter": 1.21, "slope_cm-1_per_GPa": 5.5, "kinetic_energy_and_motion": "O 88%; stretches Ti–O"}, {"frequency_cm-1": 755, "symmetry": "B3g", "allowed_in": "Raman", "gruneisen_parameter": 1.2, "slope_cm-1_per_GPa": 5.5, "kinetic_energy_and_motion": "O 84%; stretches Ti–O"}, {"frequency_cm-1": 769, "symmetry": "B2u", "allowed_in": "infrared", "gruneisen_parameter": 1.2, "slope_cm-1_per_GPa": 5.6, "kinetic_energy_and_motion": "O 77%, Ti 19%; stretches Ti–O"}, {"frequency_cm-1": 785, "symmetry": "B2g", "allowed_in": "Raman", "gruneisen_parameter": 1.28, "slope_cm-1_per_GPa": 6.1, "kinetic_energy_and_motion": "O 99%; stretches Ti–O"}, {"frequency_cm-1": 785, "symmetry": "B1g", "allowed_in": "Raman", "gruneisen_parameter": 1.28, "slope_cm-1_per_GPa": 6.1, "kinetic_energy_and_motion": "O 99%; stretches Ti–O"}, {"frequency_cm-1": 801, "symmetry": "Au", "allowed_in": "neither Raman nor infrared", "gruneisen_parameter": 1.25, "slope_cm-1_per_GPa": 6.1, "kinetic_energy_and_motion": "O 99%; stretches Ti–O"}, {"frequency_cm-1": 801, "symmetry": "B3u", "allowed_in": "infrared", "gruneisen_parameter": 1.25, "slope_cm-1_per_GPa": 6.1, "kinetic_energy_and_motion": "O 99%; stretches Ti–O"}, {"frequency_cm-1": 807, "symmetry": "B2g", "allowed_in": "Raman", "gruneisen_parameter": 1.25, "slope_cm-1_per_GPa": 6.1, "kinetic_energy_and_motion": "O 100%; stretches Ti–O"}, {"frequency_cm-1": 807, "symmetry": "B1g", "allowed_in": "Raman", "gruneisen_parameter": 1.25, "slope_cm-1_per_GPa": 6.1, "kinetic_energy_and_motion": "O 100%; stretches Ti–O"}], "bulk_modulus_GPa": 165, "percent_change_of_axes_for_1_percent_of_volume": {"a": 0.33, "b": 0.4, "c": 0.27}}, "structure": {"cell": {"a": 5.392, "b": 5.453, "c": 27.007}, "sites": [["Ca", "8c", 0.0056, 0.0391, 0.4304], ["Ca", "8c", 0.0073, 0.5408, 0.7949], ["Ti", "4a", 0, 0, 0], ["Ti", "8c", 0.0005, 0.0082, 0.8578], ["O", "8c", 0.0644, 0.5193, 0.2877], ["O", "8c", 0.0736, 0.5175, 0.5704], ["O", "8c", 0.2104, 0.7125, 0.1512], ["O", "8c", 0.2107, 0.7081, 0.8692], ["O", "8c", 0.2093, 0.7095, 0.9891]], "relaxed_in": "r²SCAN", "starting_structure": "a calculated one from the Materials Project"}, "ground_state": {"method": "r²SCAN", "program": "dft", "energy_above_hull_meV_per_atom": 7, "magnetic_order": "none"}, "notes_on_the_results": {"notes": ["The lines at 94, 94, 112, 113, 116, 126, 133, 133, 142, 145, 145, 164, 168, 170, 174, 174, 175, 182, 185, 190, 198, 211, 276, 277, 549, 550, 553 and 554 cm⁻¹ move too unevenly on the two sides to have a single slope. Squeezing and stretching give Grüneisen parameters of 2.35 and 0.37 at 94 cm⁻¹; 1.24 and −0.41 at 94 cm⁻¹; 5.22 and 2.69 at 112 cm⁻¹; 5.07 and 1.33 at 113 cm⁻¹; 4.05 and 0.53 at 116 cm⁻¹; 3.58 and 0.38 at 126 cm⁻¹; 2.54 and 0.19 at 133 cm⁻¹; 2.54 and 0.30 at 133 cm⁻¹; 5.07 and 0.67 at 142 cm⁻¹; 3.88 and 0.68 at 145 cm⁻¹; 2.46 and 1.36 at 145 cm⁻¹; 2.84 and 0.05 at 164 cm⁻¹; 2.80 and 0.25 at 168 cm⁻¹; 2.99 and 0.55 at 170 cm⁻¹; 2.87 and 0.17 at 174 cm⁻¹; 2.55 and 1.41 at 174 cm⁻¹; 1.42 and −0.30 at 175 cm⁻¹; 2.05 and 0.70 at 182 cm⁻¹; 2.35 and 0.42 at 185 cm⁻¹; 0.57 and −0.24 at 190 cm⁻¹; 1.64 and 0.13 at 198 cm⁻¹; 1.69 and 0.73 at 211 cm⁻¹; 1.27 and 0.70 at 276 cm⁻¹; 1.24 and 0.67 at 277 cm⁻¹; 1.06 and 0.27 at 549 cm⁻¹; 1.00 and 0.24 at 550 cm⁻¹; 0.93 and 0.15 at 553 cm⁻¹; 0.84 and 0.13 at 554 cm⁻¹. Any other figure for such a line is the mean of the two sides', and counts as no value.", "The lines at 44, 53, 63 and 75 cm⁻¹ would turn imaginary within the range of volume, so their slopes hold only close to the relaxed crystal.", "A separate calculation of its harmonic spectrum, by frozen waves, found no imaginary mode at its own wavevectors."]}, "run_times": {"this_property": ["r²SCAN relaxation in a fixed cell, 6 runs (68 atoms, 50 k-points): from 72 s (4 steps) to 2.2 min (6 steps) on 16 vCPUs (AMD EPYC), summing to 11 min.", "r²SCAN DFPT Γ-point phonons with their ground state, 3 runs (68 atoms, 25 k-points): 4.1 to 7.5 min each on 16 vCPUs, summing to 19 min.", "Together these used 7.9 vCPU-hours."]}}